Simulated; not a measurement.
{"formula": "Al2SiO5", "space_group": "P-1", "property": "Raman spectrum", "method": {"name": "harmonic modes at Γ, from force constants, Born charges and Raman tensors by perturbation theory in r²SCAN, with Placzek's formula for a powder's areas at 532 nm and 300 K, off resonance", "program": "The DFT code, with our own scripts for the modes, their symmetries and their areas", "known_error": "In our tests on 40 insulators, half of 110 measured Raman lines were met within 1.4%, and nine in ten within 7%; the line of largest area was the one that is measured strongest in 8 of 10 crystals (whose spectra we took from memory), and no efficiency was set against a measured one."}, "notes": ["Strongest means of largest area. Widths aren't calculated, and a narrow line may stand taller.", "Only a few kinds of bond are examined in naming a mode's motion, so it may also stretch others.", "The remaining notes are on the crystal's structure and ground state.", "The gap in r²SCAN is typically 20 to 30% too narrow, by our tests."], "caution": "Some of these results are doubtful; see the notes after them.", "values": {"lines_allowed_by_symmetry": 48, "strongest_line_cm-1": 488, "strongest_line_percent_of_area": 12, "strongest_line_efficiency_1e-9_per_cm_per_sr": 5.2, "total_efficiency_1e-9_per_cm_per_sr": 43, "lines": [{"frequency_cm-1": 179, "symmetry": "Ag", "area_percent_of_strongest": 2, "kinetic_energy_and_motion": "O 50%, Al 32%, Si 18%"}, {"frequency_cm-1": 207, "symmetry": "Ag", "area_percent_of_strongest": 2, "kinetic_energy_and_motion": "Al 49%, O 36%, Si 15%"}, {"frequency_cm-1": 227, "symmetry": "Ag", "area_percent_of_strongest": 5, "kinetic_energy_and_motion": "Al 50%, O 37%"}, {"frequency_cm-1": 245, "symmetry": "Ag", "area_percent_of_strongest": "<1", "kinetic_energy_and_motion": "Al 59%, O 32%"}, {"frequency_cm-1": 251, "symmetry": "Ag", "area_percent_of_strongest": "<1", "kinetic_energy_and_motion": "Al 56%, O 30%"}, {"frequency_cm-1": 278, "symmetry": "Ag", "area_percent_of_strongest": 5, "kinetic_energy_and_motion": "O 57%, Al 30%"}, {"frequency_cm-1": 291, "symmetry": "Ag", "area_percent_of_strongest": 3, "kinetic_energy_and_motion": "Al 51%, O 39%"}, {"frequency_cm-1": 292, "symmetry": "Ag", "area_percent_of_strongest": 7, "kinetic_energy_and_motion": "O 51%, Al 31%, Si 18%"}, {"frequency_cm-1": 302, "symmetry": "Ag", "area_percent_of_strongest": 48, "kinetic_energy_and_motion": "O 47%, Al 36%, Si 16%"}, {"frequency_cm-1": 317, "symmetry": "Ag", "area_percent_of_strongest": 2, "kinetic_energy_and_motion": "O 68%, Al 25%"}, {"frequency_cm-1": 327, "symmetry": "Ag", "area_percent_of_strongest": 32, "kinetic_energy_and_motion": "O 66%, Si 18%, Al 17%"}, {"frequency_cm-1": 342, "symmetry": "Ag", "area_percent_of_strongest": 4, "kinetic_energy_and_motion": "O 60%, Al 37%"}, {"frequency_cm-1": 361, "symmetry": "Ag", "area_percent_of_strongest": 18, "kinetic_energy_and_motion": "O 48%, Al 28%, Si 24%"}, {"frequency_cm-1": 373, "symmetry": "Ag", "area_percent_of_strongest": 9, "kinetic_energy_and_motion": "O 46%, Al 45%"}, {"frequency_cm-1": 378, "symmetry": "Ag", "area_percent_of_strongest": 11, "kinetic_energy_and_motion": "O 60%, Al 31%"}, {"frequency_cm-1": 386, "symmetry": "Ag", "area_percent_of_strongest": 25, "kinetic_energy_and_motion": "O 45%, Al 44%"}, {"frequency_cm-1": 394, "symmetry": "Ag", "area_percent_of_strongest": 21, "kinetic_energy_and_motion": "O 71%, Al 17%"}, {"frequency_cm-1": 405, "symmetry": "Ag", "area_percent_of_strongest": 45, "kinetic_energy_and_motion": "O 59%, Al 26%, Si 15%"}, {"frequency_cm-1": 420, "symmetry": "Ag", "area_percent_of_strongest": 8, "kinetic_energy_and_motion": "O 74%, Al 18%"}, {"frequency_cm-1": 437, "symmetry": "Ag", "area_percent_of_strongest": 6, "kinetic_energy_and_motion": "O 59%, Al 33%"}, {"frequency_cm-1": 440, "symmetry": "Ag", "area_percent_of_strongest": 30, "kinetic_energy_and_motion": "O 72%, Al 23%"}, {"frequency_cm-1": 450, "symmetry": "Ag", "area_percent_of_strongest": 10, "kinetic_energy_and_motion": "O 68%, Al 27%"}, {"frequency_cm-1": 467, "symmetry": "Ag", "area_percent_of_strongest": 4, "kinetic_energy_and_motion": "O 64%, Al 31%; stretches Al–O"}, {"frequency_cm-1": 488, "symmetry": "Ag", "area_percent_of_strongest": 100, "kinetic_energy_and_motion": "O 77%, Al 21%"}, {"frequency_cm-1": 494, "symmetry": "Ag", "area_percent_of_strongest": 19, "kinetic_energy_and_motion": "O 69%, Al 28%; stretches Al–O"}, {"frequency_cm-1": 513, "symmetry": "Ag", "area_percent_of_strongest": 6, "kinetic_energy_and_motion": "O 75%, Al 21%; stretches Al–O"}, {"frequency_cm-1": 516, "symmetry": "Ag", "area_percent_of_strongest": 4, "kinetic_energy_and_motion": "O 65%, Al 27%; stretches Al–O"}, {"frequency_cm-1": 547, "symmetry": "Ag", "area_percent_of_strongest": 4, "kinetic_energy_and_motion": "O 86%; stretches Al–O"}, {"frequency_cm-1": 564, "symmetry": "Ag", "area_percent_of_strongest": 15, "kinetic_energy_and_motion": "O 77%; stretches Al–O"}, {"frequency_cm-1": 573, "symmetry": "Ag", "area_percent_of_strongest": 9, "kinetic_energy_and_motion": "O 86%; stretches Al–O"}, {"frequency_cm-1": 588, "symmetry": "Ag", "area_percent_of_strongest": 5, "kinetic_energy_and_motion": "O 88%; stretches Al–O"}, {"frequency_cm-1": 607, "symmetry": "Ag", "area_percent_of_strongest": 9, "kinetic_energy_and_motion": "O 71%, Al 15%; stretches Al–O"}, {"frequency_cm-1": 619, "symmetry": "Ag", "area_percent_of_strongest": 3, "kinetic_energy_and_motion": "O 60%, Al 31%; stretches Al–O"}, {"frequency_cm-1": 630, "symmetry": "Ag", "area_percent_of_strongest": 2, "kinetic_energy_and_motion": "O 71%, Al 16%; bends SiO₄ groups"}, {"frequency_cm-1": 638, "symmetry": "Ag", "area_percent_of_strongest": 10, "kinetic_energy_and_motion": "O 62%, Al 36%"}, {"frequency_cm-1": 656, "symmetry": "Ag", "area_percent_of_strongest": 10, "kinetic_energy_and_motion": "O 75%; bends SiO₄ groups"}, {"frequency_cm-1": 670, "symmetry": "Ag", "area_percent_of_strongest": 7, "kinetic_energy_and_motion": "O 78%; stretches Al–O"}, {"frequency_cm-1": 688, "symmetry": "Ag", "area_percent_of_strongest": "<1", "kinetic_energy_and_motion": "Al 66%, O 28%; stretches Al–O"}, {"frequency_cm-1": 706, "symmetry": "Ag", "area_percent_of_strongest": 2, "kinetic_energy_and_motion": "O 67%, Al 30%; stretches Al–O"}, {"frequency_cm-1": 727, "symmetry": "Ag", "area_percent_of_strongest": 3, "kinetic_energy_and_motion": "O 56%, Al 40%; stretches Al–O"}, {"frequency_cm-1": 892, "symmetry": "Ag", "area_percent_of_strongest": 52, "kinetic_energy_and_motion": "O 74%, Si 25%; stretches Si–O antisymmetrically"}, {"frequency_cm-1": 902, "symmetry": "Ag", "area_percent_of_strongest": 54, "kinetic_energy_and_motion": "O 74%, Si 25%; stretches Si–O antisymmetrically"}, {"frequency_cm-1": 917, "symmetry": "Ag", "area_percent_of_strongest": 3, "kinetic_energy_and_motion": "O 94%; stretches Si–O"}, {"frequency_cm-1": 938, "symmetry": "Ag", "area_percent_of_strongest": 23, "kinetic_energy_and_motion": "O 65%, Si 34%; stretches Si–O antisymmetrically"}, {"frequency_cm-1": 946, "symmetry": "Ag", "area_percent_of_strongest": 38, "kinetic_energy_and_motion": "O 65%, Si 31%; stretches Si–O antisymmetrically"}, {"frequency_cm-1": 951, "symmetry": "Ag", "area_percent_of_strongest": 76, "kinetic_energy_and_motion": "O 68%, Si 30%; stretches Si–O antisymmetrically"}, {"frequency_cm-1": 960, "symmetry": "Ag", "area_percent_of_strongest": 55, "kinetic_energy_and_motion": "O 67%, Si 32%; stretches Si–O antisymmetrically"}, {"frequency_cm-1": 1001, "symmetry": "Ag", "area_percent_of_strongest": 13, "kinetic_energy_and_motion": "O 62%, Si 35%; stretches Si–O antisymmetrically"}], "optical_modes_by_where_symmetry_allows_them": {"Raman": "48Ag", "infrared": "45Au"}, "mean_electronic_permittivity": 2.92}, "structure": {"cell": {"a": 5.572, "b": 7.126, "c": 7.851, "alpha": 74, "beta": 89.98, "gamma": 78.88}, "sites": [["Al", "2i", 0.042, 0.3246, 0.296], ["Al", "2i", 0.1405, 0.9004, 0.3864], ["Al", "2i", 0.3357, 0.1115, 0.083], ["Al", "2i", 0.4504, 0.7028, 0.6988], ["Si", "2i", 0.2065, 0.7037, 0.065], ["Si", "2i", 0.3106, 0.2912, 0.6684], ["O", "2i", 0.0344, 0.2911, 0.0533], ["O", "2i", 0.0711, 0.2823, 0.5547], ["O", "2i", 0.1392, 0.8785, 0.6307], ["O", "2i", 0.1669, 0.8914, 0.1524], ["O", "2i", 0.2558, 0.4983, 0.2309], ["O", "2i", 0.2555, 0.501, 0.7249], ["O", "2i", 0.3192, 0.1223, 0.3151], ["O", "2i", 0.3711, 0.1094, 0.8532], ["O", "2i", 0.4352, 0.7167, 0.9354], ["O", "2i", 0.4549, 0.7249, 0.4546]], "relaxed_in": "r²SCAN", "starting_structure": "a measured one from the Crystallography Open Database"}, "ground_state": {"method": "r²SCAN", "program": "dft", "energy_above_hull_meV_per_atom": 0, "magnetic_order": "none"}, "notes_on_the_results": {"notes": ["The line at 951 cm⁻¹ is 76% as strong as the strongest, so the calculation's error could make them change places.", "In the vibration at 488 cm⁻¹, with the largest move of an atom taken as 0.1 Å, the first-order changes of length include 0.00 to +0.02 Å for Si–O (1.62 to 1.65 Å long, and changing most at 1.65) and −0.07 to +0.05 Å for Al–O (1.82 to 1.99 Å long, and changing most at 1.97).", "A separate calculation of its harmonic spectrum, by frozen waves, found no imaginary mode at its own wavevectors."]}, "run_times": {"this_property": ["r²SCAN DFPT Γ-point phonons, permittivity and Born charges with their ground state (32 atoms, 36 k-points, further k-points of its own for the field's response): 88 s on 16 vCPUs (AMD EPYC).", "r²SCAN DFPT Raman tensors and χ⁽²⁾ with their ground state (32 atoms, 18 k-points, 36-point k-mesh for the density and further k-points of its own for the field's response): 60 s on 16 vCPUs (AMD EPYC).", "Together these used 39 vCPU-minutes."]}}